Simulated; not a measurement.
{"material": "A free film of rutile (P4₂/mnm) TiO2 with (110) faces, 4 layers of cations thick, in a 2×1 cell, at its crystal's own lattice, with 2 × (H2O taken up) on each face of the cell", "series": ["A free film of rutile (P4₂/mnm) TiO2 with (110) faces, 4 layers of cations thick, in a 2×1 cell, at its crystal's own lattice, with n × (H2O taken up) on each face of the cell. What changes is the number n.", "A free film of rutile (P4₂/mnm) TiO2 with (110) faces, 4 layers of cations thick, in a 2×1 cell, at its crystal's own lattice, with both faces ended alike. What changes is the ending.", "A free film of a compound in the phase rutile (P4₂/mnm) with (110) faces, 4 layers of cations thick, in a 2×1 cell, at its crystal's own lattice, with 2 × (H2O taken up) on each face of the cell. What changes is the compound."], "method": "Plane-wave PAW DFT in VASP 6.6.1, with static nuclei and a 600 eV cutoff, on a neutral periodic film of Ti16O36H8 with 14 Å of vacuum and a dipole correction. It was cut from the crystal's r²SCAN+rVV10 structure (indexed on a cell of 4.584, 4.584 and 2.951 Å at 90.0°, 90.0° and 90.0°), with a face of 5.901 × 6.483 Å at 90.0°. Energies are on a 2×1 k-mesh that is shifted off Γ. Levels are on a 2×2 one with Γ, which can miss a band's edge, and so are HSE06's energies, as differences from r²SCAN+rVV10's. One-shot HSE06 is HSE06's energy and levels on r²SCAN+rVV10's orbitals, without self-consistency. There is no vibrational energy, substrate or electrode. The learned potential PET-MAD, with an electrostatic term of ours, relaxed 543 arrangements of a face on 1 cut of the crystal, with the inside held, and then 48 whole films. It also relaxed 3 starts made from the forms that like films take at another thickness or strain, in a smaller cell or in a like compound. With steps from PET-MAD, r²SCAN+rVV10 relaxed 2 structures, and this is the lowest that keeps the phase. The others ended +0.00 eV from it. No larger cell was searched, and no other phase unless this film or a like one fell into it. Its cations were cut only as they can be in the face's smallest cell. Every atom was free, with no symmetry. The other functionals' values are single points on that structure and on its crystal's. By our own marks, a film keeps its phase if at most a twentieth of its middle layers' bonds break, as few are new, and as vectors they lie within 0.35 Å of the crystal's on average. A bond that moves by over 1.2 Å counts as broken.", "known_errors": ["r²SCAN+rVV10's adsorption energies of water, with no vibrations, against 10 heats measured on oxides' powders: 39% off on average (our mark is 25%), and 10 are too large in size; the changes between them are 59% off (mark 50%), and 26 of 33 go the right way. This missed our marks.", "r²SCAN+rVV10's adsorption energies of water and ammonia, with no vibrations, against 6 from thermal desorption off single faces of TiO2 and MgO: 24% off on average (our mark is 25%), and 5 are too large in size; the changes between them are 40% off (mark 50%), and 6 of 6 go the right way. This met our marks.", "r²SCAN+rVV10's surface energies with water, against 7 measured on powders: 62% off on average (our mark is 25%), and 0 are too large in size; the changes between them are 92% off (mark 50%), and 13 of 17 go the right way. This missed our marks.", "The crystals' ionisation energies in HSE06, one-shot or self-consistent, against 9 from photoemission on oxides and GaN: 7% off on average (our mark is 10%), and 3 are too large in size; the changes between them are 71% off (mark 50%), and 24 of 27 go the right way. This missed our marks.", "A search with twice the effort, from another seed, found a lower form, by over 0.02 J/m², in 3 of 34 films with an ending or moved ions that keep their phase. The largest gain was 0.09 J/m², or 8% of their mean surface energy.", "The records give the forms so found, but a film with no such start may have missed as much.", "With hydrogen on the faces, the levels depend on which of several nearly tied arrangements is lowest. In 33 of our first 94 watered films with several forms, those within 0.1 eV of each other differed by over 0.5 eV in the vacuum's step, and by up to 1.9 eV, or 30% of an ionisation energy.", "In PBEsol, Quantum ESPRESSO's energies for each area differ from VASP's by 1.1% on average, in 82 of our bare films.", "On average over the 83 of our bare TiO2 films that had both, one-shot HSE06 differs from self-consistent HSE06 by 1.2% in the energy for each area, -0.04 eV (-0.4%) in the ionisation energy and +0.40 eV (+10.1%) in the gap.", "All these functionals put the anatase, brookite and α-PbO₂-type crystals under rutile, but calorimetry has the first two 27 and 7 meV per cation over it (Ranade et al., 2002), so comparisons of TiO2's phases are biased against rutile."], "thickness_at_the_crystal's_density_nm": 1.3, "r²SCAN+rVV10_phase": "Of the 60 bonds that its middle has as cut, it has broken 0, and it has made 0 new. As vectors they lie 0.15 Å from the crystal's. The coordination there is 5.7. So it keeps its phase.", "energies": {"about": "The film's energy over that of its crystal and the gases, for the area of its two faces, so it's their mean. The cell takes up 4 H2O, as free molecules at 0 K.", "surface_energy_J_per_m2": {"r²SCAN+rVV10": -0.123, "r²SCAN": -0.219, "PBEsol": -0.294, "LDA": -0.389, "one-shot HSE06": -0.182}, "the_compound's_usual_phase": "rutile (P4₂/mnm)", "the_film's_energy_over_that_phase's_crystal_and_the_gases_meV_per_cation": {"r²SCAN+rVV10": -36.8, "r²SCAN": -65.4, "PBEsol": -87.8, "LDA": -116.2, "one-shot HSE06": -54.3}, "coverage": "5.23 × (H2O taken up) per nm²", "energy_of_the_change_from_the_bare_film_eV": {"for": "each (H2O taken up)", "r²SCAN+rVV10": -1.143, "r²SCAN": -0.975, "PBEsol": -0.976, "LDA": -1.385, "one-shot HSE06": -0.77, "methods_agree_on_the_sign": "yes"}}, "r²SCAN+rVV10_stress": {"about": "The film's stress beyond its crystal's, as the mean of its two faces. It's positive where a face would shrink, and x is along the cell's first axis.", "surface_stress_N_per_m": {"xx": 1.07, "yy": 1.73, "xy": -0.08}}, "levels_eV": {"the_top's_vacuum_over_the_bottom's": {"r²SCAN+rVV10": 0.0, "r²SCAN": 0.0, "PBEsol": 0.0, "LDA": 0.0}, "about_the_edges": "Against the vacuum beside each face. The film's own edges are its last filled and first empty levels, wherever in the film they lie. The crystal's edges are those of the bulk, placed by the mean potential at the middle layers' cations, so they leave out surface states and confinement.", "the_film's_own_edges": {"r²SCAN+rVV10": {"top": {"ionisation_energy": 6.42, "electron_affinity": 3.95}, "bottom": {"ionisation_energy": 6.42, "electron_affinity": 3.95}, "gap": 2.47}, "one-shot HSE06": {"top": {"ionisation_energy": 7.11, "electron_affinity": 3.04}, "bottom": {"ionisation_energy": 7.11, "electron_affinity": 3.04}, "gap": 4.07}}, "the_crystal's_edges": {"r²SCAN+rVV10": {"top": {"ionisation_energy": 6.18, "electron_affinity": 3.99}, "bottom": {"ionisation_energy": 6.18, "electron_affinity": 3.99}, "gap": 2.2}, "one-shot HSE06": {"top": {"ionisation_energy": 6.86, "electron_affinity": 3.06}, "bottom": {"ionisation_energy": 6.86, "electron_affinity": 3.06}, "gap": 3.81}}, "change_in_the_crystal's_ionisation_energy_from_the_bare_film_as_the_faces'_mean": {"r²SCAN+rVV10": -1.29, "one-shot HSE06": -1.29, "methods_agree_on_the_sign": "yes"}}, "r²SCAN+rVV10_structure": {"about": "Coordinations are Hoppe's effective ones, with their weighted bond lengths. An anion's charge is Bader's, with its hydrogens'. A face's anions are those down to 1.2 Å under its outer layer of cations.", "space_group_within_0.05_A": "P-1", "its_cut_leaves_two_like_faces": true, "the_crystal": {"coordination": 6.0, "bond_A": 1.954, "bader_charge_e": 2.37, "anions": ["8 O on 3 cations at 1.95 Å, -1.19 e"]}, "layers_of_cations_from_the_top": {"coordination": [5.4, 5.7, 5.7, 5.4], "bond_A": [1.939, 1.946, 1.946, 1.939], "bader_charge_e": [2.34, 2.35, 2.35, 2.34]}, "spacings_between_them_A": [3.237, 3.308, 3.237], "their_changes_from_the_crystal's_percent": [-0.1, 2.1, -0.1], "each_face's_anions_and_any_foreign_ones_inside": {"top": ["2 O on 2 cations at 1.86 Å, -1.11 e", "4 O on 3 cations at 1.97 Å, -1.20 e", "2 OH2 on 1 cation at 2.28 Å, +0.03 e"], "bottom": ["2 O on 2 cations at 1.86 Å, -1.11 e", "4 O on 3 cations at 1.97 Å, -1.20 e", "2 OH2 on 1 cation at 2.28 Å, +0.02 e"]}, "cell_A": [[5.901, 0.0, 0.0], [0.0, 6.483, 0.0], [0.0, 0.0, 28.6]], "fractional_positions": {"H": "0.6459 0.5409 0.7551; 0.1459 0.5409 0.7551; 0.0053 0.7346 0.7408; 0.5053 0.7346 0.7408; 0.9955 0.7666 0.2592; 0.4955 0.7666 0.2592; 0.8548 0.9602 0.2449; 0.3548 0.9602 0.2449", "O": "0.9986 0.5823 0.7432; 0.4986 0.5823 0.7432; 0.0010 0.9880 0.7160; 0.5010 0.9880 0.7160; 0.2497 0.3185 0.6774; 0.7497 0.3185 0.6774; 0.2513 0.7037 0.6682; 0.7513 0.7037 0.6682; 0.0007 0.0208 0.6272; 0.5007 0.0208 0.6272; 0.0004 0.4942 0.6013; 0.5004 0.4942 0.6013; 0.2505 0.8061 0.5592; 0.7505 0.8061 0.5592; 0.2504 0.1988 0.5555; 0.7504 0.1988 0.5555; 0.0004 0.5077 0.5121; 0.5004 0.5077 0.5121; 0.0004 0.9935 0.4879; 0.5004 0.9935 0.4879; 0.7503 0.3024 0.4445; 0.2503 0.3023 0.4445; 0.2502 0.6951 0.4409; 0.7502 0.6951 0.4409; 0.5003 0.0070 0.3988; 0.0003 0.0070 0.3988; 0.0001 0.4804 0.3728; 0.5001 0.4804 0.3728; 0.2494 0.7974 0.3318; 0.7494 0.7974 0.3318; 0.2510 0.1827 0.3226; 0.7510 0.1827 0.3226; 0.9997 0.5132 0.2840; 0.4997 0.5132 0.2840; 0.0021 0.9189 0.2568; 0.5021 0.9189 0.2568", "Ti": "0.2510 0.0133 0.6769; 0.7510 0.0133 0.6769; 0.9980 0.5110 0.6651; 0.4980 0.5110 0.6651; 0.0006 0.0041 0.5629; 0.5006 0.0041 0.5629; 0.2506 0.5026 0.5528; 0.7506 0.5026 0.5528; 0.2506 0.9985 0.4473; 0.7506 0.9985 0.4473; 0.0005 0.4971 0.4371; 0.5005 0.4971 0.4371; 0.0027 0.9901 0.3349; 0.5027 0.9901 0.3349; 0.2496 0.4878 0.3231; 0.7496 0.4878 0.3231"}}, "run_times": ["a crystal's r²SCAN+rVV10 relaxation in VASP, with steps from PET-MAD, 2 runs (6 atoms): 218 to 370 s each on 8 vCPUs (AMD EPYC, Intel Xeon).", "a search of the faces with the learned potential PET-MAD, 5 runs (24 to 60 atoms): 127 to 389 s each on 16 vCPUs (AMD EPYC, Intel Xeon).", "a film's r²SCAN+rVV10 relaxation in VASP, with steps from PET-MAD (24 atoms): 396 s on 8 vCPUs (Intel Xeon).", "a film's r²SCAN+rVV10 relaxation in VASP, with steps from PET-MAD, 2 runs (60 atoms): 922 to 1,012 s each on 16 vCPUs (AMD EPYC).", "relaxations with the learned potential PET-MAD, 2 runs (60 atoms): 28 to 63 s each on 8 vCPUs (AMD EPYC).", "a film's single points in VASP, in r²SCAN+rVV10, r²SCAN, PBEsol and the LDA, with Bader's charges by critic2 (60 atoms): 1,239 s on 16 vCPUs (AMD EPYC).", "a film's one-shot HSE06 single point in VASP, after one in r²SCAN+rVV10, 2 runs (24 to 60 atoms): 349 to 1,219 s each on 16 vCPUs (AMD EPYC, Intel Xeon).", "a crystal's single points in VASP, in r²SCAN+rVV10, r²SCAN, PBEsol and the LDA, with Bader's charges by critic2, 3 runs (6 to 12 atoms): 115 to 170 s each on 8 vCPUs (AMD EPYC).", "a crystal's one-shot HSE06 single point in VASP, after one in r²SCAN+rVV10, 3 runs (6 to 12 atoms): 105 to 351 s each on 8 vCPUs (AMD EPYC).", "a film's single points in VASP, in r²SCAN+rVV10, r²SCAN, PBEsol and the LDA, with Bader's charges by critic2 (24 atoms): 628 s on 8 vCPUs (AMD EPYC).", "a film's HSE06 single point in VASP, after one in r²SCAN+rVV10 (24 atoms): 3,894 s on 16 vCPUs (AMD EPYC).", "a crystal's HSE06 single point in VASP, after one in r²SCAN+rVV10 (6 atoms): 1,236 s on 16 vCPUs (AMD EPYC).", "a crystal's r²SCAN+rVV10 relaxation in VASP, with steps from PET-MAD, 2 runs (12 to 24 atoms): 394 to 976 s each on 16 vCPUs (AMD EPYC, Intel Xeon).", "a molecule's r²SCAN+rVV10 relaxation in VASP, and its single points in the other functionals (3 atoms): 457 s on 16 vCPUs (AMD EPYC)."]}